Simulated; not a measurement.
{"formula": "CaAg2TiS4", "space_group": "I-42m", "property": "effective masses", "method": {"name": "r²SCAN without spin–orbit coupling or phonons, as the bare bands' conductivity masses, averaged over each edge's carriers at 300 K", "program": "The DFT code and BoltzTraP2 26.3.1", "known_error": "In our tests against HSE06 with spin–orbit coupling, r²SCAN's mean masses were 8% off for the electrons of 12 semiconductors and 13% off for the holes of nine, which were mostly too light."}, "notes": ["A carrier's mass is the harmonic mean over directions.", "The distance to the next band is the least at one k-point, among the states within 0.1 eV of the edge.", "Coordinates of k are in the reciprocal axes of the conventional cell.", "The remaining notes are on the crystal's structure and ground state.", "r²SCAN puts Cu's and Ag's filled d levels too high, so such a compound's gap is typically 0.6 to 1.1 eV too narrow, and can close."], "structure": {"cell": {"a": 6.052, "c": 10.598}, "sites": [["Ag", "4d", 0, 0.5, 0.25], ["Ca", "2a", 0, 0, 0], ["Ti", "2b", 0, 0, 0.5], ["S", "8i", 0.218, 0.218, 0.3775]], "relaxed_in": "r²SCAN", "starting_structure": "a calculated one from the Alexandria database"}, "values": {"electron_mass_mₑ": 1.1, "electron_masses_by_direction_mₑ": {"in the ab plane": 1.5, "along c": 0.69}, "electron_density_of_states_mass_mₑ": 1.1, "effective_density_of_conduction_states_at_300_K_per_cm3": 2.7e+19, "conduction_bottom_at": "zone-boundary point k = (0, 0, 1)", "distance_to_the_next_conduction_band_eV": 0.47, "hole_mass_mₑ": 1.2, "hole_masses_by_direction_mₑ": {"in the ab plane": 1.1, "along c": 1.2}, "hole_density_of_states_mass_mₑ": 1.8, "effective_density_of_valence_states_at_300_K_per_cm3": 6.2e+19, "valence_top_at": "zone-boundary point k = (0.5, 0.5, 0)", "distance_to_the_next_valence_band_eV": 0.1}, "ground_state": {"method": "r²SCAN", "program": "dft", "energy_above_hull_meV_per_atom": 69, "magnetic_order": "none"}, "run_times": {"this_property": ["r²SCAN single point with band energies, 2 runs (8 atoms, 75 k-points): 12 s (bands at 34 k-points) and 18 s (bands at 44 k-points) on 4 vCPUs (AMD EPYC).", "r²SCAN single point with band energies, 4 runs (8 atoms, 75 k-points): from 13 s (bands at 158 k-points) to 17 s (bands at 253 k-points) on 16 vCPUs (AMD EPYC), summing to 60 s.", "BoltzTraP2, band interpolation and Boltzmann transport (8 atoms, 4 bands, 457 irreducible k-points): 11 s on 4 vCPUs (AMD EPYC).", "Together these used 19 vCPU-minutes."]}}